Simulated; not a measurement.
{"formula": "SrP3", "space_group": "C2/m", "property": "point defect", "of": {"defect": "Si on P's site", "site": ["P", "4i", 0.4154, 0, 0.1338]}, "method": {"name": "r²SCAN supercell at one k-point, searched from several starting structures in PBEsol, corrected for its size, and set against HSE06's band edges", "program": "VASP 6.6.1, with our DFT code for the band edges and the permittivity, and pydefect 0.10.1 for the correction", "known_error": "Twenty-four acceptors' levels were 0.26 eV from measured ones on average, and mostly too deep; formation energies were 0.5 eV off for Schottky and Frenkel pairs, nearly all in halides, and a like calculation of neutral oxygen vacancies was 0.8 eV off."}, "notes": ["Only the nearest neighbours are listed, so longer bonds may be left out."], "structure": {"cell": {"a": 11.533, "b": 7.442, "c": 8.612, "beta": 103.82}, "sites": [["Sr", "4i", 0.0423, 0, 0.2401], ["Sr", "4i", 0.2933, 0, 0.7234], ["P", "4i", 0.3275, 0, 0.3396], ["P", "4i", 0.4154, 0, 0.1338], ["P", "8j", 0.0976, 0.263, 0.5235], ["P", "8j", 0.1513, 0.2476, 0.987]], "relaxed_in": "r²SCAN", "starting_structure": "a calculated one from the Materials Project"}, "values": {"host_band_gap_eV": 0.97, "stable_charges": [0, -1], "transition_levels": [{"charges": "0/-1", "above_valence_band_eV": 0.04, "below_conduction_band_eV": 0.93, "kind": "shallow acceptor"}], "formation_energy_with_fermi_level_at_valence_band_top_eV": {"0": 1.28, "-1": 1.31}, "formation_energy_with_fermi_level_in_mid_gap_eV": 0.83, "growth_for_these_energies": {"favours_the_defect": "most", "chemical_potentials_from_elements_at_0_K_eV": {"Si": -0.36, "P": -0.12}, "in_equilibrium_with": ["solid SrSiP₂ from Alexandria"]}}, "ground_state": {"method": "r²SCAN", "program": "our DFT code", "energy_above_hull_meV_per_atom": 0, "magnetic_order": "none"}, "notes_on_the_results": {"notes": ["Charges from +1 to −1 were calculated, in a supercell of 48 atoms whose images lie 9.9 Å apart. There, at one mean-value k-point, away from Γ, VASP relaxed ten defect structures with PBEsol, and then, with r²SCAN, the best at each charge that the defect held. A relaxation stops, often at its first step in the second functional, once it is predicted to gain under 4 meV more in the first or 8 meV in the second, and that gain is counted. One that runs out of steps may have up to 50 meV left. The size correction (after Kumagai and Oba) uses a static permittivity of 12.3 to 17.6 by axis. Of three sites it is on the one that is lowest at a charge of −1, by 0.10 and 0.71 eV in PBEsol. Its other charges were started only there, and on another site its levels may differ. Of the four sites that P has, only three were calculated.", "Aligned by the mean electrostatic potential, HSE06's valence-band top lies 0.27 eV below r²SCAN's, and its conduction-band bottom 0.11 eV above r²SCAN's, whose gap is 0.59 eV with the supercell's settings. Unless it is said below, a deep level stays put while those edges move, so its depth changes by that edge's shift.", "The level (0/−1) is shallow: no deeper state of its hole was found by a search that began in PBEsol, and a hydrogen-like model with a calculated band mass of 0.54 free-electron masses binds it by roughly 0.035 eV.", "At a charge of −1, it has 3 P at 2.27 to 2.29 Å, where P had 3 P at 2.20 to 2.24 Å.", "The remaining notes are on the crystal's structure and ground state.", "At its size, the gap in r²SCAN is typically 20 to 40% too narrow, by our tests, and can be under half the real one."]}, "run_times": {"this_property": ["Our DFT code, r²SCAN single point (16 atoms, 30 k-points): 11 s on 4 vCPUs (AMD EPYC).", "Our DFT code, HSE06 single point with band energies (16 atoms, 48 k-points, bands at 3 k-points): 2.3 min on 16 vCPUs (Intel Xeon).", "Our DFT code, r²SCAN single point with band energies (16 atoms, 75 k-points, bands at 4 k-points): 8 s on 4 vCPUs (AMD EPYC).", "Our DFT code, r²SCAN DFPT Γ-point phonons, permittivity and Born charges with their ground state (16 atoms, 128 k-points, further k-points of its own for the field's response): 3.6 min on 16 vCPUs (AMD EPYC).", "pydefect, finite-size charge corrections, 9 runs: 2 s each on 4 vCPUs (AMD EPYC), summing to 18 s.", "Its runs, timed or not, include those on the perfect crystal, and any on an element, but not those behind its hull of competing phases."]}}